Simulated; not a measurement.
{"formula": "Pb2YSbO6", "space_group": "C2/m", "property": "infrared spectrum", "method": {"name": "r²SCAN, from the harmonic vibrations at Γ and the Born charges", "program": "dft", "known_error": "In our tests of r²SCAN on 200 measured infrared and Raman lines of 41 crystals, half of the frequencies were within 1.6% and nine in ten within 7%, soft ones worst, but no intensity was compared with a measurement."}, "notes": ["By symmetry, the optical modes are 7Ag + 5Bg, seen in Raman spectra alone; and 6Au + 9Bu, seen in infrared spectra alone.", "Only a few kinds of bond are examined in naming a mode's motion, so it may also stretch others.", "The lines are at their harmonic, transverse frequencies, and a negative one is imaginary. Stability away from Γ wasn't calculated. Intensities are areas, averaged over directions and for a mole of the formula as it's written. A relative one has the largest as 100, and is null where symmetry forbids the line. Brackets give the direction of the field that is absorbed. Only the main shares of the kinetic energy are given.", "The values leave out spin–orbit coupling.", "The remaining notes are on the crystal's structure and ground state.", "A real form can lie above another if it is made at high pressure or temperature. DFT can also misrank two forms, as r²SCAN puts rutile above anatase, and hcp Co above bcc.", "The gap in r²SCAN is typically 20 to 30% too narrow, by our tests.", "With spin–orbit coupling a gap in r²SCAN is usually too narrow, so it needn't be nearer the real one than the gap without."], "caution": "Some of these results are doubtful; see the notes after them.", "values": {"infrared_active_lines": 15, "strongest_line_cm-1": null, "as_calculated_for_the_unstable_structure": {"strongest_line_cm-1": 203, "its_intensity_km_per_mol": 1002, "total_intensity_km_per_mol": 9625, "highest_polar_longitudinal_frequency_cm-1": 686, "lines": [{"frequency_cm-1": -40, "symmetry": "Au (∥ b)", "relative_intensity": 91, "raman_active": false, "kinetic_energy": "O 41%, Pb 38%, Sb 16%"}, {"frequency_cm-1": 43, "symmetry": "Bg", "relative_intensity": null, "raman_active": true, "kinetic_energy": "Pb 91%"}, {"frequency_cm-1": 67, "symmetry": "Ag", "relative_intensity": null, "raman_active": true, "kinetic_energy": "Pb 99%"}, {"frequency_cm-1": 71, "symmetry": "Bu (⊥ b)", "relative_intensity": 68, "raman_active": false, "kinetic_energy": "Pb 40%, O 32%, Sb 21%"}, {"frequency_cm-1": 74, "symmetry": "Ag", "relative_intensity": null, "raman_active": true, "kinetic_energy": "Pb 99%"}, {"frequency_cm-1": 91, "symmetry": "Bu (⊥ b)", "relative_intensity": 42, "raman_active": false, "kinetic_energy": "Pb 40%, O 27%, Sb 23%"}, {"frequency_cm-1": 114, "symmetry": "Bg", "relative_intensity": null, "raman_active": true, "kinetic_energy": "O 98%", "motion": "turns SbO₆ groups"}, {"frequency_cm-1": 148, "symmetry": "Bg", "relative_intensity": null, "raman_active": true, "kinetic_energy": "O 95%", "motion": "turns SbO₆ groups"}, {"frequency_cm-1": 198, "symmetry": "Au (∥ b)", "relative_intensity": 85, "raman_active": false, "kinetic_energy": "Y 71%, O 25%"}, {"frequency_cm-1": 203, "symmetry": "Bu (⊥ b)", "relative_intensity": 100, "raman_active": false, "kinetic_energy": "Y 64%, O 33%"}, {"frequency_cm-1": 214, "symmetry": "Bu (⊥ b)", "relative_intensity": 89, "raman_active": false, "kinetic_energy": "Y 71%, O 24%"}, {"frequency_cm-1": 218, "symmetry": "Au (∥ b)", "relative_intensity": 2, "raman_active": false, "kinetic_energy": "O 99%", "motion": "bends SbO₆ groups"}, {"frequency_cm-1": 226, "symmetry": "Ag", "relative_intensity": null, "raman_active": true, "kinetic_energy": "O 100%", "motion": "turns SbO₆ groups"}, {"frequency_cm-1": 260, "symmetry": "Au (∥ b)", "relative_intensity": 1, "raman_active": false, "kinetic_energy": "O 100%", "motion": "bends SbO₆ groups"}, {"frequency_cm-1": 295, "symmetry": "Au (∥ b)", "relative_intensity": 59, "raman_active": false, "kinetic_energy": "Sb 61%, O 28%", "motion": "bends SbO₆ groups"}, {"frequency_cm-1": 298, "symmetry": "Bu (⊥ b)", "relative_intensity": 9, "raman_active": false, "kinetic_energy": "O 76%, Sb 18%", "motion": "bends SbO₆ groups"}, {"frequency_cm-1": 308, "symmetry": "Bu (⊥ b)", "relative_intensity": 72, "raman_active": false, "kinetic_energy": "O 49%, Sb 43%", "motion": "bends SbO₆ groups"}, {"frequency_cm-1": 311, "symmetry": "Ag", "relative_intensity": null, "raman_active": true, "kinetic_energy": "O 99%", "motion": "bends SbO₆ groups"}, {"frequency_cm-1": 322, "symmetry": "Bu (⊥ b)", "relative_intensity": 87, "raman_active": false, "kinetic_energy": "O 46%, Sb 45%", "motion": "bends SbO₆ groups"}, {"frequency_cm-1": 324, "symmetry": "Bg", "relative_intensity": null, "raman_active": true, "kinetic_energy": "O 99%", "motion": "bends SbO₆ groups"}, {"frequency_cm-1": 350, "symmetry": "Ag", "relative_intensity": null, "raman_active": true, "kinetic_energy": "O 99%", "motion": "bends SbO₆ groups"}, {"frequency_cm-1": 553, "symmetry": "Bg", "relative_intensity": null, "raman_active": true, "kinetic_energy": "O 100%", "motion": "stretches Sb–O antisymmetrically"}, {"frequency_cm-1": 556, "symmetry": "Ag", "relative_intensity": null, "raman_active": true, "kinetic_energy": "O 100%", "motion": "stretches Sb–O antisymmetrically"}, {"frequency_cm-1": 586, "symmetry": "Au (∥ b)", "relative_intensity": 86, "raman_active": false, "kinetic_energy": "O 94%", "motion": "stretches Sb–O antisymmetrically"}, {"frequency_cm-1": 605, "symmetry": "Bu (⊥ b)", "relative_intensity": 82, "raman_active": false, "kinetic_energy": "O 94%", "motion": "stretches Sb–O antisymmetrically"}, {"frequency_cm-1": 612, "symmetry": "Bu (⊥ b)", "relative_intensity": 87, "raman_active": false, "kinetic_energy": "O 93%", "motion": "stretches Sb–O antisymmetrically"}, {"frequency_cm-1": 737, "symmetry": "Ag", "relative_intensity": null, "raman_active": true, "kinetic_energy": "O 100%", "motion": "stretches Sb–O symmetrically"}]}}, "structure": {"cell": {"a": 10.034, "b": 5.853, "c": 5.955, "beta": 124.88}, "sites": [["Pb", "4i", 0.2452, 0, 0.7221], ["Y", "2a", 0, 0, 0], ["Sb", "2d", 0, 0.5, 0.5], ["O", "4i", 0.267, 0, 0.1945], ["O", "8j", 0.0478, 0.2604, 0.3161]], "relaxed_in": "r²SCAN", "starting_structure": "a calculated one from the Materials Project"}, "ground_state": {"method": "r²SCAN", "program": "dft", "energy_above_hull_meV_per_atom": 21, "magnetic_order": "none"}, "notes_on_the_results": {"notes": ["The second strongest line, at 40i cm⁻¹, is 91% as strong as the strongest, so a small error could make them change places. No line or strength counts as a value, since the structure is unstable.", "The Born charges, as means over directions and each element's atoms, are 3.53 for Pb, 4.23 for Y, 4.89 for Sb and −2.70 for O.", "An imaginary frequency means that in r²SCAN the crystal would distort along that vibration. Moving the atoms along the vibration at 40i cm⁻¹ would lower the space group to C2.", "The remaining notes are on the crystal's structure and ground state.", "Another structure of this formula, a measured one (COD 4338415) in space group C2/c, lies 9 meV per atom below the crystal."]}, "run_times": {"this_property": ["r²SCAN DFPT Γ-point phonons, permittivity and Born charges with their ground state (10 atoms, 5×5×5 k-mesh, further k-points of its own for the field's response): 38 s on 16 vCPUs (Intel Xeon)."]}}